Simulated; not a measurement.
{"series": "dissociative adsorption, as the strain changes (reaction: PH₃(g) → PH₂* + H*; crystal: GaAs; face: (110); cover of the other sites: none; at two bonded surface atoms (bare Ga and bare As))", "what_changes": "the strain", "about": "These values are gathered from the members' own records, and the series may have further members that aren't given here. A pair of members is compared in the methods that have both. The methods disagree on it if two put it in opposite orders, each by more than any stated margin, and it's otherwise too close to tell if one is within that margin. Signs are counted likewise. A percentage is null where the mean size is within the margin. Agreement between methods doesn't show that they're right.", "quantities": [{"quantity": "the barrier from the lowest earlier minimum on the surface to the saddle, in eV", "methods_and_checks": ["Plane-wave PAW DFT on slabs in the DFT code, with no zero-point terms. A learned potential proposed the structures, r²SCAN+rVV10 converged them, and any other method is a single point on those. This sort of step missed our check against measurements. Against 3 measured activation energies of hydrides' and HCl's sticking on Si(001) and Ge(001), with zero-point terms added and the lowest of our mechanisms for each, r²SCAN+rVV10 was off by 0.33 eV on average (98% of their mean size), and too low in each. On the same structures the error was 0.26 eV (77%) in HSE06-D3(BJ), 0.21 eV (62%) in rev-vdW-DF2, 0.19 eV (57%) in RPBE. An apparent activation energy of sticking is only a rough measure of the saddle's energy from the gas. RPBE has no dispersion term, so can put a state that dispersion binds, as it does a large adsorbed molecule, far too high. The methods' agreement is therefore also counted without it."], "members": [{"member": "strained by −3.0% in its plane", "r²SCAN+rVV10": 1.47, "HSE06-D3(BJ)": 1.53, "rev-vdW-DF2": 1.43, "RPBE": 1.43, "ωB97M-V": 1.79}, {"member": "strained by −1.5% in its plane", "r²SCAN+rVV10": 1.43, "HSE06-D3(BJ)": 1.49, "rev-vdW-DF2": 1.39, "RPBE": 1.39, "ωB97M-V": 1.74}, {"member": "none", "r²SCAN+rVV10": 1.38, "HSE06-D3(BJ)": 1.44, "rev-vdW-DF2": 1.35, "RPBE": 1.34, "ωB97M-V": 1.69}, {"member": "strained by +1.5% in its plane", "r²SCAN+rVV10": 1.33, "HSE06-D3(BJ)": 1.39, "rev-vdW-DF2": 1.31, "RPBE": 1.3, "ωB97M-V": 1.63}, {"member": "strained by +3.0% in its plane", "r²SCAN+rVV10": 1.28, "HSE06-D3(BJ)": 1.34, "rev-vdW-DF2": 1.26, "RPBE": 1.25, "ωB97M-V": 1.58}], "agreement": {"margin": 0.03, "all methods but RPBE": {"on_each_member's_sign": {"agree": 5, "disagree": 0}, "on_each_pair's_order": {"agree": 10, "disagree": 0}}, "all methods": {"on_each_member's_sign": {"agree": 5, "disagree": 0}, "on_each_pair's_order": {"agree": 10, "disagree": 0}}, "HSE06-D3(BJ) against r²SCAN+rVV10": {"on_each_member's_sign": {"agree": 5, "disagree": 0}, "on_each_pair's_order": {"agree": 10, "disagree": 0}, "mean_difference": 0.06, "mean_absolute_difference_as_percent_of_the_mean_size": 4.4, "mean_absolute_difference_in_changes_between_members_as_percent_of_their_mean_size": 0.0}, "rev-vdW-DF2 against r²SCAN+rVV10": {"on_each_member's_sign": {"agree": 5, "disagree": 0}, "on_each_pair's_order": {"agree": 10, "disagree": 0}, "mean_difference": -0.03, "mean_absolute_difference_as_percent_of_the_mean_size": 2.2, "mean_absolute_difference_in_changes_between_members_as_percent_of_their_mean_size": 12.5}, "ωB97M-V against r²SCAN+rVV10": {"on_each_member's_sign": {"agree": 5, "disagree": 0}, "on_each_pair's_order": {"agree": 10, "disagree": 0}, "mean_difference": 0.308, "mean_absolute_difference_as_percent_of_the_mean_size": 22.4, "mean_absolute_difference_in_changes_between_members_as_percent_of_their_mean_size": 10.4}, "RPBE against r²SCAN+rVV10": {"on_each_member's_sign": {"agree": 5, "disagree": 0}, "on_each_pair's_order": {"agree": 10, "disagree": 0}, "mean_difference": -0.036, "mean_absolute_difference_as_percent_of_the_mean_size": 2.6, "mean_absolute_difference_in_changes_between_members_as_percent_of_their_mean_size": 6.3}}}, {"quantity": "the largest rise on the whole way from the reactants to the products, any desorption included, in eV", "methods_and_checks": ["Plane-wave PAW DFT on slabs in the DFT code, with no zero-point terms. A learned potential proposed the structures, r²SCAN+rVV10 converged them, and any other method is a single point on those. This sort of step missed our check against measurements. Against 3 measured activation energies of hydrides' and HCl's sticking on Si(001) and Ge(001), with zero-point terms added and the lowest of our mechanisms for each, r²SCAN+rVV10 was off by 0.33 eV on average (98% of their mean size), and too low in each. On the same structures the error was 0.26 eV (77%) in HSE06-D3(BJ), 0.21 eV (62%) in rev-vdW-DF2, 0.19 eV (57%) in RPBE. An apparent activation energy of sticking is only a rough measure of the saddle's energy from the gas. RPBE has no dispersion term, so can put a state that dispersion binds, as it does a large adsorbed molecule, far too high. The methods' agreement is therefore also counted without it."], "members": [{"member": "strained by −3.0% in its plane", "r²SCAN+rVV10": 1.47, "HSE06-D3(BJ)": 1.53, "rev-vdW-DF2": 1.43, "RPBE": 1.43, "ωB97M-V": 1.79}, {"member": "strained by −1.5% in its plane", "r²SCAN+rVV10": 1.43, "HSE06-D3(BJ)": 1.49, "rev-vdW-DF2": 1.39, "RPBE": 1.39, "ωB97M-V": 1.74}, {"member": "none", "r²SCAN+rVV10": 1.38, "HSE06-D3(BJ)": 1.44, "rev-vdW-DF2": 1.35, "RPBE": 1.34, "ωB97M-V": 1.69}, {"member": "strained by +1.5% in its plane", "r²SCAN+rVV10": 1.33, "HSE06-D3(BJ)": 1.39, "rev-vdW-DF2": 1.31, "RPBE": 1.3, "ωB97M-V": 1.63}, {"member": "strained by +3.0% in its plane", "r²SCAN+rVV10": 1.28, "HSE06-D3(BJ)": 1.34, "rev-vdW-DF2": 1.26, "RPBE": 1.25, "ωB97M-V": 1.58}], "agreement": {"margin": 0.03, "all methods but RPBE": {"on_each_member's_sign": {"agree": 5, "disagree": 0}, "on_each_pair's_order": {"agree": 10, "disagree": 0}}, "all methods": {"on_each_member's_sign": {"agree": 5, "disagree": 0}, "on_each_pair's_order": {"agree": 10, "disagree": 0}}, "HSE06-D3(BJ) against r²SCAN+rVV10": {"on_each_member's_sign": {"agree": 5, "disagree": 0}, "on_each_pair's_order": {"agree": 10, "disagree": 0}, "mean_difference": 0.06, "mean_absolute_difference_as_percent_of_the_mean_size": 4.4, "mean_absolute_difference_in_changes_between_members_as_percent_of_their_mean_size": 0.0}, "rev-vdW-DF2 against r²SCAN+rVV10": {"on_each_member's_sign": {"agree": 5, "disagree": 0}, "on_each_pair's_order": {"agree": 10, "disagree": 0}, "mean_difference": -0.03, "mean_absolute_difference_as_percent_of_the_mean_size": 2.2, "mean_absolute_difference_in_changes_between_members_as_percent_of_their_mean_size": 12.5}, "ωB97M-V against r²SCAN+rVV10": {"on_each_member's_sign": {"agree": 5, "disagree": 0}, "on_each_pair's_order": {"agree": 10, "disagree": 0}, "mean_difference": 0.308, "mean_absolute_difference_as_percent_of_the_mean_size": 22.4, "mean_absolute_difference_in_changes_between_members_as_percent_of_their_mean_size": 10.4}, "RPBE against r²SCAN+rVV10": {"on_each_member's_sign": {"agree": 5, "disagree": 0}, "on_each_pair's_order": {"agree": 10, "disagree": 0}, "mean_difference": -0.036, "mean_absolute_difference_as_percent_of_the_mean_size": 2.6, "mean_absolute_difference_in_changes_between_members_as_percent_of_their_mean_size": 6.3}}}, {"quantity": "the saddle's energy from the gas, in eV", "methods_and_checks": ["Plane-wave PAW DFT on slabs in the DFT code, with no zero-point terms. A learned potential proposed the structures, r²SCAN+rVV10 converged them, and any other method is a single point on those. This sort of step missed our check against measurements. Against 3 measured activation energies of hydrides' and HCl's sticking on Si(001) and Ge(001), with zero-point terms added and the lowest of our mechanisms for each, r²SCAN+rVV10 was off by 0.33 eV on average (98% of their mean size), and too low in each. On the same structures the error was 0.26 eV (77%) in HSE06-D3(BJ), 0.21 eV (62%) in rev-vdW-DF2, 0.19 eV (57%) in RPBE. An apparent activation energy of sticking is only a rough measure of the saddle's energy from the gas. RPBE has no dispersion term, so can put a state that dispersion binds, as it does a large adsorbed molecule, far too high. The methods' agreement is therefore also counted without it."], "members": [{"member": "strained by −3.0% in its plane", "r²SCAN+rVV10": 0.67, "HSE06-D3(BJ)": 0.59, "rev-vdW-DF2": 0.79, "RPBE": 1.28, "ωB97M-V": 1.03}, {"member": "strained by −1.5% in its plane", "r²SCAN+rVV10": 0.61, "HSE06-D3(BJ)": 0.54, "rev-vdW-DF2": 0.74, "RPBE": 1.21, "ωB97M-V": 0.97}, {"member": "none", "r²SCAN+rVV10": 0.56, "HSE06-D3(BJ)": 0.48, "rev-vdW-DF2": 0.69, "RPBE": 1.16, "ωB97M-V": 0.9}, {"member": "strained by +1.5% in its plane", "r²SCAN+rVV10": 0.5, "HSE06-D3(BJ)": 0.43, "rev-vdW-DF2": 0.64, "RPBE": 1.1, "ωB97M-V": 0.85}, {"member": "strained by +3.0% in its plane", "r²SCAN+rVV10": 0.45, "HSE06-D3(BJ)": 0.38, "rev-vdW-DF2": 0.6, "RPBE": 1.04, "ωB97M-V": 0.8}], "agreement": {"margin": 0.03, "all methods but RPBE": {"on_each_member's_sign": {"agree": 5, "disagree": 0}, "on_each_pair's_order": {"agree": 10, "disagree": 0}}, "all methods": {"on_each_member's_sign": {"agree": 5, "disagree": 0}, "on_each_pair's_order": {"agree": 10, "disagree": 0}}, "HSE06-D3(BJ) against r²SCAN+rVV10": {"on_each_member's_sign": {"agree": 5, "disagree": 0}, "on_each_pair's_order": {"agree": 10, "disagree": 0}, "mean_difference": -0.074, "mean_absolute_difference_as_percent_of_the_mean_size": 13.3, "mean_absolute_difference_in_changes_between_members_as_percent_of_their_mean_size": 5.5}, "rev-vdW-DF2 against r²SCAN+rVV10": {"on_each_member's_sign": {"agree": 5, "disagree": 0}, "on_each_pair's_order": {"agree": 10, "disagree": 0}, "mean_difference": 0.134, "mean_absolute_difference_as_percent_of_the_mean_size": 24.0, "mean_absolute_difference_in_changes_between_members_as_percent_of_their_mean_size": 12.7}, "ωB97M-V against r²SCAN+rVV10": {"on_each_member's_sign": {"agree": 5, "disagree": 0}, "on_each_pair's_order": {"agree": 10, "disagree": 0}, "mean_difference": 0.352, "mean_absolute_difference_as_percent_of_the_mean_size": 63.1, "mean_absolute_difference_in_changes_between_members_as_percent_of_their_mean_size": 9.1}, "RPBE against r²SCAN+rVV10": {"on_each_member's_sign": {"agree": 5, "disagree": 0}, "on_each_pair's_order": {"agree": 10, "disagree": 0}, "mean_difference": 0.6, "mean_absolute_difference_as_percent_of_the_mean_size": 107.5, "mean_absolute_difference_in_changes_between_members_as_percent_of_their_mean_size": 7.3}}}, {"quantity": "the adsorption energy, in eV", "methods_and_checks": ["Plane-wave PAW DFT on slabs in the DFT code, with no zero-point terms. A learned potential proposed the structures, r²SCAN+rVV10 converged them, and any other method is a single point on those. This sort of step missed our check against measurements. Against 3 measured activation energies of hydrides' and HCl's sticking on Si(001) and Ge(001), with zero-point terms added and the lowest of our mechanisms for each, r²SCAN+rVV10 was off by 0.33 eV on average (98% of their mean size), and too low in each. On the same structures the error was 0.26 eV (77%) in HSE06-D3(BJ), 0.21 eV (62%) in rev-vdW-DF2, 0.19 eV (57%) in RPBE. An apparent activation energy of sticking is only a rough measure of the saddle's energy from the gas. RPBE has no dispersion term, so can put a state that dispersion binds, as it does a large adsorbed molecule, far too high. The methods' agreement is therefore also counted without it."], "members": [{"member": "strained by −3.0% in its plane", "r²SCAN+rVV10": -0.8, "HSE06-D3(BJ)": -0.94, "rev-vdW-DF2": -0.63, "RPBE": -0.15, "ωB97M-V": -0.76}, {"member": "strained by −1.5% in its plane", "r²SCAN+rVV10": -0.81, "HSE06-D3(BJ)": -0.95, "rev-vdW-DF2": -0.65, "RPBE": -0.18, "ωB97M-V": -0.77}, {"member": "none", "r²SCAN+rVV10": -0.82, "HSE06-D3(BJ)": -0.96, "rev-vdW-DF2": -0.65, "RPBE": -0.18, "ωB97M-V": -0.78}, {"member": "strained by +1.5% in its plane", "r²SCAN+rVV10": -0.83, "HSE06-D3(BJ)": -0.96, "rev-vdW-DF2": -0.66, "RPBE": -0.2, "ωB97M-V": -0.78}, {"member": "strained by +3.0% in its plane", "r²SCAN+rVV10": -0.83, "HSE06-D3(BJ)": -0.96, "rev-vdW-DF2": -0.66, "RPBE": -0.21, "ωB97M-V": -0.78}], "agreement": {"margin": 0.03, "all methods but RPBE": {"on_each_member's_sign": {"agree": 5, "disagree": 0}, "on_each_pair's_order": {"agree": 0, "disagree": 0, "too_close_to_tell": 10}}, "all methods": {"on_each_member's_sign": {"agree": 5, "disagree": 0}, "on_each_pair's_order": {"agree": 0, "disagree": 0, "too_close_to_tell": 10}}, "HSE06-D3(BJ) against r²SCAN+rVV10": {"on_each_member's_sign": {"agree": 5, "disagree": 0}, "on_each_pair's_order": {"agree": 0, "disagree": 0, "too_close_to_tell": 10}, "mean_difference": -0.136, "mean_absolute_difference_as_percent_of_the_mean_size": 16.6, "mean_absolute_difference_in_changes_between_members_as_percent_of_their_mean_size": null}, "rev-vdW-DF2 against r²SCAN+rVV10": {"on_each_member's_sign": {"agree": 5, "disagree": 0}, "on_each_pair's_order": {"agree": 0, "disagree": 0, "too_close_to_tell": 10}, "mean_difference": 0.168, "mean_absolute_difference_as_percent_of_the_mean_size": 20.5, "mean_absolute_difference_in_changes_between_members_as_percent_of_their_mean_size": null}, "ωB97M-V against r²SCAN+rVV10": {"on_each_member's_sign": {"agree": 5, "disagree": 0}, "on_each_pair's_order": {"agree": 0, "disagree": 0, "too_close_to_tell": 10}, "mean_difference": 0.044, "mean_absolute_difference_as_percent_of_the_mean_size": 5.4, "mean_absolute_difference_in_changes_between_members_as_percent_of_their_mean_size": null}, "RPBE against r²SCAN+rVV10": {"on_each_member's_sign": {"agree": 5, "disagree": 0}, "on_each_pair's_order": {"agree": 0, "disagree": 0, "too_close_to_tell": 10}, "mean_difference": 0.634, "mean_absolute_difference_as_percent_of_the_mean_size": 77.5, "mean_absolute_difference_in_changes_between_members_as_percent_of_their_mean_size": null}}}, {"quantity": "the reaction energy, in eV", "methods_and_checks": ["Plane-wave PAW DFT on slabs in the DFT code, with no zero-point terms. A learned potential proposed the structures, r²SCAN+rVV10 converged them, and any other method is a single point on those. This sort of step missed our check against measurements. Against 3 measured activation energies of hydrides' and HCl's sticking on Si(001) and Ge(001), with zero-point terms added and the lowest of our mechanisms for each, r²SCAN+rVV10 was off by 0.33 eV on average (98% of their mean size), and too low in each. On the same structures the error was 0.26 eV (77%) in HSE06-D3(BJ), 0.21 eV (62%) in rev-vdW-DF2, 0.19 eV (57%) in RPBE. An apparent activation energy of sticking is only a rough measure of the saddle's energy from the gas. RPBE has no dispersion term, so can put a state that dispersion binds, as it does a large adsorbed molecule, far too high. The methods' agreement is therefore also counted without it."], "members": [{"member": "strained by −3.0% in its plane", "r²SCAN+rVV10": -0.46, "HSE06-D3(BJ)": -0.61, "rev-vdW-DF2": -0.31, "RPBE": 0.15, "ωB97M-V": -0.45}, {"member": "strained by −1.5% in its plane", "r²SCAN+rVV10": -0.51, "HSE06-D3(BJ)": -0.66, "rev-vdW-DF2": -0.36, "RPBE": 0.09, "ωB97M-V": -0.5}, {"member": "none", "r²SCAN+rVV10": -0.56, "HSE06-D3(BJ)": -0.71, "rev-vdW-DF2": -0.4, "RPBE": 0.05, "ωB97M-V": -0.55}, {"member": "strained by +1.5% in its plane", "r²SCAN+rVV10": -0.6, "HSE06-D3(BJ)": -0.75, "rev-vdW-DF2": -0.44, "RPBE": -0.01, "ωB97M-V": -0.59}, {"member": "strained by +3.0% in its plane", "r²SCAN+rVV10": -0.64, "HSE06-D3(BJ)": -0.78, "rev-vdW-DF2": -0.48, "RPBE": -0.06, "ωB97M-V": -0.64}], "agreement": {"margin": 0.03, "all methods but RPBE": {"on_each_member's_sign": {"agree": 5, "disagree": 0}, "on_each_pair's_order": {"agree": 9, "disagree": 0, "too_close_to_tell": 1}}, "all methods": {"on_each_member's_sign": {"agree": 1, "disagree": 3, "too_close_to_tell": 1}, "on_each_pair's_order": {"agree": 9, "disagree": 0, "too_close_to_tell": 1}}, "HSE06-D3(BJ) against r²SCAN+rVV10": {"on_each_member's_sign": {"agree": 5, "disagree": 0}, "on_each_pair's_order": {"agree": 9, "disagree": 0, "too_close_to_tell": 1}, "mean_difference": -0.148, "mean_absolute_difference_as_percent_of_the_mean_size": 26.7, "mean_absolute_difference_in_changes_between_members_as_percent_of_their_mean_size": 4.4}, "rev-vdW-DF2 against r²SCAN+rVV10": {"on_each_member's_sign": {"agree": 5, "disagree": 0}, "on_each_pair's_order": {"agree": 10, "disagree": 0}, "mean_difference": 0.156, "mean_absolute_difference_as_percent_of_the_mean_size": 28.2, "mean_absolute_difference_in_changes_between_members_as_percent_of_their_mean_size": 6.7}, "ωB97M-V against r²SCAN+rVV10": {"on_each_member's_sign": {"agree": 5, "disagree": 0}, "on_each_pair's_order": {"agree": 10, "disagree": 0}, "mean_difference": 0.008, "mean_absolute_difference_as_percent_of_the_mean_size": 1.4, "mean_absolute_difference_in_changes_between_members_as_percent_of_their_mean_size": 4.4}, "RPBE against r²SCAN+rVV10": {"on_each_member's_sign": {"agree": 1, "disagree": 3, "too_close_to_tell": 1}, "on_each_pair's_order": {"agree": 10, "disagree": 0}, "mean_difference": 0.598, "mean_absolute_difference_as_percent_of_the_mean_size": 107.9, "mean_absolute_difference_in_changes_between_members_as_percent_of_their_mean_size": 17.8}}}]}